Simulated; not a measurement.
{"formula": "Fe3Cl8", "space_group": "C2/m", "property": "Bader charges", "method": {"name": "r²SCAN+U+rVV10 (U = 2.5 eV on Fe), with Bader's analysis of the density", "program": "our DFT code", "known_error": "In our tests on over 100 crystals, our DFT code's and VASP's mean charges of an element differed by 0.01 e in the median, and by about 0.3 e at most, in perchlorates, where our DFT code's match a calculation with all the electrons."}, "notes": ["Sites are numbered by element in the order of the structure's list, and are given only where an element's atoms differ by 0.05 e or more.", "A Bader charge is not an oxidation state: in a salt it's usually smaller, and in an alloy it also counts how the atoms share the space.", "Our own script averages the atoms' charges, and gives any maximum of the density on a bond between two like atoms of a non-metal or metalloid to those atoms.", "The remaining notes are on the crystal's structure and ground state.", "In our tests on five chlorides and bromides, the gap in r²SCAN with a U was up to 1.5 eV too narrow.", "r²SCAN+U+rVV10 can choose the wrong magnetic order, or give one to a crystal that really has none."], "structure": {"cell": {"a": 12.605, "b": 7.394, "c": 5.955, "beta": 86.91}, "sites": [["Fe", "2a", 0, 0, 0], ["Fe", "4i", 0.1728, 0, 0.3756], ["Cl", "4i", 0.1648, 0, 0.7522], ["Cl", "4i", 0.3378, 0, 0.2669], ["Cl", "8j", 0.0824, 0.2319, 0.2367]], "relaxed_in": "r²SCAN+U+rVV10 (U = 2.5 eV on Fe)", "starting_structure": "a calculated one from the Open Quantum Materials Database"}, "values": {"mean_charges_e": {"Fe": 1.52, "Cl": -0.57}, "charges_of_unlike_sites_e": {"Fe1": 1.39, "Fe2": 1.59, "Cl1": -0.61, "Cl2": -0.52, "Cl3": -0.58}, "mean_basin_volumes_Å3": {"Fe": 11.0, "Cl": 30.4}}, "ground_state": {"method": "r²SCAN+U+rVV10", "program": "our DFT code", "energy_above_hull_meV_per_atom": 53, "magnetic_order": "antiferromagnetic"}, "run_times": {"this_property": ["Our DFT code, r²SCAN+U+rVV10 single point with Bader charges (22 atoms, 75 k-points, spin-polarised): 51 s on 16 vCPUs (Intel Xeon)."]}}